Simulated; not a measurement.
{"formula": "Mg12CuIn3", "space_group": "P4/mmm", "property": "relaxed structure and formation energy", "method": {"name": "r²SCAN", "program": "dft", "known_error": "On alloys and other crystals with few anions or none in our tests, it missed measured formation enthalpies by 0.05 eV per atom and volumes by 1.5% on average. Its competing phases and elements may have used any of our builds. Put on one zero, their energies agreed within 0.13 meV per atom in nine of ten, but about one magnetic run in fifty ended in another state."}, "notes": ["A learned potential took the relaxation's first steps, and DFT finished it. No distortion of lower symmetry was looked for, except any that an order of spins or orbitals brings, so the crystal may be unstable against one.", "The hull is built from a list of measured and predicted phases of these elements, in the same method. Most of those were relaxed by a learned potential and then loosely by DFT, which in a few left the potential's cell as it was.", "In our tests the cohesive energies of 22 transition metals missed by 0.4 eV per atom on average, and a compound carries its elements' errors in proportion.", "The states at the Fermi level are averaged over about 0.1 eV.", "A label such as Mg1 counts that element's sites, in the structure's order.", "The formation energy is relative to hcp Mg, fcc Cu and tetragonal In.", "Our list of phases has no other structure of this formula, so none was compared."], "structure": {"cell": {"a": 4.42, "c": 17.399}, "sites": [["Mg", "1a", 0, 0, 0], ["Mg", "1b", 0, 0, 0.5], ["Mg", "2g", 0, 0, 0.2411], ["Mg", "4i", 0, 0.5, 0.1118], ["Mg", "4i", 0, 0.5, 0.3705], ["Cu", "1c", 0.5, 0.5, 0], ["In", "1d", 0.5, 0.5, 0.5], ["In", "2h", 0.5, 0.5, 0.241]], "relaxed_in": "r²SCAN", "before_relaxation": {"source": "a calculated one from the Alexandria database", "space_group": "P4/mmm", "cell": {"a": 4.495, "c": 17.239}, "sites": [["Mg", "1a", 0, 0, 0], ["Mg", "1b", 0, 0, 0.5], ["Mg", "2g", 0, 0, 0.2396], ["Mg", "4i", 0, 0.5, 0.1098], ["Mg", "4i", 0, 0.5, 0.3703], ["Cu", "1c", 0.5, 0.5, 0], ["In", "1d", 0.5, 0.5, 0.5], ["In", "2h", 0.5, 0.5, 0.2397]]}}, "values": {"formation_energy_eV_per_atom": -0.065, "energy_above_hull_meV_per_atom": 36, "cohesive_energy_eV_per_atom": 2.04, "band_gap_eV": 0.0, "states_at_fermi_level_per_eV_per_atom": 0.36, "unenhanced_sommerfeld_coefficient_mJ_per_K2_per_mol_of_atoms": 0.86, "density_g_per_cm3": 3.42, "volume_Å3_per_atom": 21.25, "magnetic_order": "none", "dimensions_of_bonding": 3, "is_polar": false, "nearest_neighbours_Å": {"Mg–Cu": 2.94, "Mg–Mg": 2.94, "Mg–In": 3.13}, "neighbours": {"Mg1": "8 Mg at 2.94 Å and 4 Cu at 3.13 Å [cuboctahedron]", "Mg2 and Mg3": "4 In at 3.13 Å and 8 Mg at 3.15 to 3.16 Å [cuboctahedron]", "Mg4": "8 Mg (2 at 2.94, 4 at 3.13 and 2 at 3.15 Å), 2 Cu at 2.94 Å and 2 In at 3.15 Å [cuboctahedron]", "Mg5": "8 Mg (4 at 3.13, 2 at 3.15 and 2 at 3.16 Å) and 4 In at 3.16 Å [cuboctahedron]", "Cu": "12 Mg (8 at 2.94 and 4 at 3.13 Å) [cuboctahedron]", "In1 and In2": "12 Mg at 3.13 to 3.16 Å [cuboctahedron]"}, "lowest_mixture_of_other_formulas": [{"formula": "Mg3In", "space_group": "Pm-3m", "share_of_atoms": 0.75, "formation_energy_eV_per_atom": -0.111, "structure_is_from": "the Materials Project"}, {"formula": "Mg2Cu", "space_group": "Fddd", "share_of_atoms": 0.188, "formation_energy_eV_per_atom": -0.095, "structure_is_from": "the Materials Project"}, {"formula": "Mg", "share_of_atoms": 0.062}], "energy_above_that_mixture_meV_per_atom": 36}, "notes_on_the_results": {"notes": ["The relaxed crystal is itself among the listed phases, one from Alexandria.", "No moments survive from a start with parallel spins."]}, "run_times": {"relaxation_and_ground_state": ["The learned potential PET-MAD, first guess at the structure, which DFT may not use (16 atoms): 11 s on 4 vCPUs (AMD EPYC).", "r²SCAN single point, 4 runs (16 atoms): from 13 s (98 k-points, light settings) to 26 s (256 k-points) on 4 vCPUs (AMD EPYC), summing to 84 s.", "r²SCAN relaxation, 2 runs (16 atoms): 13 s (144 k-points, 7 steps) and 16 s (256 k-points, 5 steps) on 16 vCPUs (AMD EPYC).", "r²SCAN single point with band energies (16 atoms, 243 k-points, bands at 100 k-points): 16 s on 16 vCPUs (AMD EPYC).", "Together these used 18 vCPU-minutes."]}}